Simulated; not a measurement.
{"formula": "ReHCl6", "space_group": "P-1", "property": "refractive index and optical absorption", "method": {"name": "r²SCAN+rVV10 by independent particles, moved to HSE06's gap, without excitons, local fields, phonons or spin–orbit coupling", "program": "dft", "known_error": "We have no test on magnets, and in our tests on 54 other crystals with direct gaps over 1.2 eV, it missed the refractive index measured below the gap by 3% on average."}, "notes": ["Spin–orbit coupling, which is left out, may change the gap and this spectrum.", "The onsets share the error of HSE06's gap. In our one test on a magnet of a 4d or 5d metal HSE06's gap was about 2 eV wider than the measured one, and in 44 magnetic insulators of 3d metals it missed by 0.7 eV on average.", "The remaining notes are on the crystal's structure and ground state.", "Without a U, the gap in r²SCAN+rVV10 of a compound with moments on an open d shell can be several times too narrow.", "The magnetic orders were compared without spin–orbit coupling, which is strong on Re, and can change which is lowest.", "r²SCAN+rVV10 can choose the wrong magnetic order, or give one to a crystal that really has none."], "caution": "Some of these results are doubtful; see the notes after them.", "structure": {"cell": {"a": 6.106, "b": 6.087, "c": 6.422, "alpha": 64.27, "beta": 65.58, "gamma": 59.19}, "sites": [["Re", "1a", 0, 0, 0], ["H", "1d", 0.5, 0, 0], ["Cl", "2i", 0.0923, 0.7722, 0.7501], ["Cl", "2i", 0.2275, 0.6124, 0.2448], ["Cl", "2i", 0.396, 0.0727, 0.7842]], "relaxed_in": "r²SCAN+rVV10", "starting_structure": "a calculated one from the Alexandria database"}, "values": {"refractive_index_at_long_wavelengths": 2.36, "electronic_permittivity": 5.57, "refractive_index_at_589_nm": 2.5, "refractive_index_at_589_nm_by_polarisation": {"at 41° from a": 1.97, "at 22° from b": 2.49, "at 11° from c": 2.94}, "birefringence_at_long_wavelengths": 0.519, "birefringence_at_589_nm": 0.969, "abbe_number": null, "onset_of_direct_absorption_at_1_per_μm_eV": 1.36, "onset_above_band_gap_eV": 0.08, "onset_of_direct_absorption_at_10_per_μm_eV": 1.41, "direct_absorption_at_589_nm_per_μm": 2.6, "efficiency_of_an_ideal_solar_cell_0.5_μm_thick_by_direct_absorption_percent": 28.0}, "ground_state": {"method": "r²SCAN+rVV10", "program": "dft", "energy_above_hull_meV_per_atom": 15, "magnetic_order": "antiferromagnetic"}, "notes_on_the_results": {"notes": ["Every transition is moved up by 0.92 eV, which makes the least direct gap 1.36 eV, as in HSE06. The band gap in HSE06 is 1.27 eV, and without phonons nothing is absorbed between the two.", "The transition across r²SCAN+rVV10's least direct gap is weak: its Kane energy 2|p|²/m is 0.05 eV, as a mean over polarisations. No transition at that point up to 3.0 eV higher has a mean Kane energy of 1 eV. But absorption is strong just above that gap, so the transition across the least direct gap doesn't describe the edge.", "Some polarisation reaches 1 per μm at 1.36 eV, and at 2.38 eV all of them do, a spread of 1.02 eV. The first polarisation lies at 56° from b and the last nearly perpendicular to the bc plane, 28° apart. In between, the strongest absorption falls back to 0.46 per μm, at 1.99 eV.", "Up to 8 eV, the mean ε₂, smoothed by 0.1 eV, has 5 peaks, of which the lowest in energy and the most prominent are 3.4 at 1.5 eV, 5.0 at 2.6 eV, 4.0 at 3.2 eV and 4.7 at 4.0 eV.", "Light of 589 nm lies above the direct gap, so the index there is the real part of a complex one, which we haven't tested and which can change fast with the wavelength. The mean index rises by 0.4091 from 656 to 486 nm, for an Abbe number of 3.7, which doesn't count, since the crystal absorbs at or near those wavelengths.", "Sunlight (AM1.5G) offers 36.5 mA/cm² above the band gap of 1.27 eV, of which a film 500 nm thick on a mirror, with no reflection at its front, absorbs 31.2 by direct transitions. With only the radiative loss of a perfect absorber with that gap, a film's efficiency would be 28.0%. That is as uncertain as the absorption near the edge.", "The shift exceeds the gap that it corrects, so the strength of the absorption near the edge is uncertain. Where that absorption is strong, the index is uncertain too, even at long wavelengths. In a magnet one shift for all transitions is crude, and those within an ion's own shell, which colour many such crystals, are missing. Local fields would lower the index and the absorption most for light polarised perpendicular to its chains. If p, d or f levels of Re form a band edge, spin–orbit coupling mixes them, which can brighten a weak or forbidden transition, though not one that parity forbids, and can shrink the spread between polarisations."]}, "run_times": {"this_property": ["HSE06 single point with band energies (16 atoms, 24 k-points, bands at 8 k-points, spin-polarised): 57 s on 16 vCPUs (Intel Xeon).", "r²SCAN+rVV10 single point with independent-particle optics (16 atoms, 105 k-points, 135 bands, k·p interpolation between the k-points, spin-polarised): 70 s on 16 vCPUs (Intel Xeon).", "r²SCAN+rVV10 single point with independent-particle optics (16 atoms, 105 k-points, 1 k-point for the optics, 30 empty bands, spin-polarised): 46 s on 16 vCPUs (Intel Xeon).", "Together these used 46 vCPU-minutes."]}}